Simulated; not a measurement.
{"formula": "NiIr2", "space_group": "Immm", "property": "phonon-limited electrical resistivity", "method": {"name": "Harmonic phonons and their coupling to the electrons by linear response in r²SCAN, without spin–orbit coupling, and then the Boltzmann equation, whose result our own script scales to the converged plasma energy", "program": "dft", "known_error": "In our tests it gave 0.35 to 1.6 times the measured resistivities of 37 compounds, and typically 0.85 times."}, "notes": ["Its metals are perfectly ordered here, and a real alloy of them may not be. The resistivity is the ordered model's. Scattering by disorder is left out, and can far outweigh the phonons', so the disordered alloy's may be many times higher.", "The mesh of phonons stands for a supercell 11 Å wide. The electrons' smearing of 0.4 eV, with which the phonons were calculated, can hide a weak charge-density wave. For the sums over the Fermi surface, the phonons and their coupling were interpolated onto a much denser mesh.", "The resistivity that is given without an axis is the inverse of the conductivity's mean over directions, the mean free path is a mean too, and the plasma energy a root mean square.", "Spin–orbit coupling is left out, which may matter with Ir.", "In our tests on 20 superconductors, λ in r²SCAN was typically 1.5 times the value inferred from experiment."], "caution": "Some of these results are doubtful; see the notes after them.", "structure": {"cell": {"a": 2.703, "b": 3.687, "c": 7.849}, "sites": [["Ni", "2a", 0, 0, 0], ["Ir", "4i", 0, 0, 0.3348]], "relaxed_in": "r²SCAN", "starting_structure": "a calculated one, made by putting other elements into a structure from the Materials Project or the Crystallography Open Database and relaxing it with the learned potential PET-OMat"}, "values": {"resistivity_300K_microohm_cm": 11, "resistivity_by_axis_300K_microohm_cm": {"a": 9.6, "b": 10, "c": 13}, "resistivity_rise_300K_percent_per_K": 0.36, "resistivity_77K_microohm_cm": 1.6, "resistivity_of_8nm_wire_along_best_of_three_axes_300K_microohm_cm": 15, "current_weighted_mean_free_path_300K_nm": 5.9, "drude_lifetime_300K_fs": 11, "electronic_thermal_conductivity_by_wiedemann_franz_300K_W_per_m_K": 67, "plasma_energy_eV": 6.3, "plasma_energy_by_axis_eV": {"a": 6.9, "b": 6.4, "c": 5.7}, "root_mean_square_fermi_speed_1e6_m_per_s": 0.45, "states_of_both_spins_at_fermi_level_per_eV_per_atom": 0.99, "electron_phonon_coupling_lambda": 0.37, "transport_electron_phonon_coupling": 0.39, "phonon_energy_below_which_half_of_the_transport_coupling_lies_meV": 19, "phonon_energy_below_which_half_of_the_resistivity_at_77K_lies_meV": 17}, "ground_state": {"method": "r²SCAN", "program": "dft", "energy_above_hull_meV_per_atom": 7, "magnetic_order": "none"}, "notes_on_the_results": {"notes": ["In μΩ cm, the resistivity is 1207 times the transport coupling, λ_tr, over the square of the plasma energy in eV, times 0.95 for how fully 300 K excites the phonons, and times 0.98 for the rest: the current favours the states that scatter least, and the bands change within kT of the Fermi level. The rise with temperature and the value at 77 K are by Ziman's formula, which at 77 K lay 10 to 80% above the full Boltzmann equation in our tests.", "The wire is a square one along a, the best of three directions at right angles, whose walls scatter every electron diffusely. Wires in other directions may differ: in our two tests on cubic metals, they gave up to 7% more in NiAl, and about twice as much in ReO₃.", "The mean free path isn't scaled to the converged plasma energy, and its convergence with the mesh for the Fermi surface wasn't checked. With an eighth of the points on the mesh for the Fermi surface, the resistivity comes out 1% lower, and the wire's differs by under 1%. The full mesh's density of states is within 3% of the converged one. The phonons' own mesh wasn't refined. At q = (0, 0.5, 0.5) and q = (0.5, 0.5, 0) in the reciprocal axes of the cell that is given, where a distortion would double the primitive cell, the phonons are merely interpolated, so an instability there could be missed."]}, "run_times": {"this_property": ["r²SCAN single point (3 atoms, 240 k-points): 5 s on 4 vCPUs (Intel Xeon).", "r²SCAN relaxation (3 atoms, 960 k-points, 4 steps): 22 s on 4 vCPUs (Intel Xeon).", "r²SCAN relaxation (3 atoms, 6,000 k-points, 4 steps): 8 s on 16 vCPUs (AMD EPYC).", "r²SCAN DFPT electron–phonon coupling with its ground state, Boltzmann resistivity and Eliashberg equations (3 atoms, 972 k-points, 36-point q-mesh, 18,432-point fine k- and q-mesh): 22 min on 60 vCPUs (Intel Xeon).", "Together these used 22 vCPU-hours."]}}